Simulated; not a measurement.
{"formula": "Ca3ZrSi2O9", "space_group": "P2_1/c", "property": "point defect", "of": {"defect": "N on O's site", "site": ["O", "4e", 0.3834, 0.6063, 0.7265]}, "method": {"name": "HSE06 supercell at one k-point, with the atoms held where r²SCAN left them after a search in PBEsol, and corrected for its size", "program": "VASP 6.6.1, with our DFT code for the band gap and the permittivities, and pydefect 0.10.1 for the correction"}, "notes": ["Each charge's spin was chosen at a k-point that splits degenerate levels, and in PBEsol unless another came close there, so a higher one may be the true one. Only the nearest neighbours are listed, so longer bonds may be left out.", "The remaining notes are on the crystal's structure and ground state.", "The gap in r²SCAN is typically 20 to 30% too narrow, by our tests."], "caution": "Some of these results are doubtful; see the notes after them.", "values": {"host_band_gap_eV": 6.33, "stable_charges": [1, 0, -1], "transition_levels": [{"charges": "+1/0", "above_valence_band_eV": 0.93, "below_conduction_band_eV": 5.4}, {"charges": "0/-1", "above_valence_band_eV": 2.13, "below_conduction_band_eV": 4.21}]}, "structure": {"cell": {"a": 7.374, "b": 10.181, "c": 10.425, "beta": 91.09}, "sites": [["Ca", "4e", 0.1183, 0.1721, 0.0883], ["Ca", "4e", 0.3646, 0.0788, 0.3871], ["Ca", "4e", 0.3732, 0.6955, 0.4003], ["Zr", "4e", 0.1228, 0.5643, 0.1149], ["Si", "4e", 0.1674, 0.6234, 0.6833], ["Si", "4e", 0.4017, 0.1352, 0.809], ["O", "4e", 0.0856, 0.0047, 0.2532], ["O", "4e", 0.095, 0.111, 0.511], ["O", "4e", 0.1063, 0.7363, 0.2436], ["O", "4e", 0.1418, 0.6191, 0.5308], ["O", "4e", 0.3061, 0.5002, 0.2631], ["O", "4e", 0.3425, 0.6083, 0.0154], ["O", "4e", 0.3557, 0.235, 0.2246], ["O", "4e", 0.3792, 0.1679, 0.9585], ["O", "4e", 0.3834, 0.6063, 0.7265]], "relaxed_in": "r²SCAN", "starting_structure": "a measured one from the Crystallography Open Database"}, "ground_state": {"method": "r²SCAN", "program": "our DFT code", "energy_above_hull_meV_per_atom": 0, "magnetic_order": "none"}, "notes_on_the_results": {"notes": ["Charges from +1 to −1 were calculated, in a supercell of 120 atoms whose images lie 12.6 Å apart. There, at one mean-value k-point, away from Γ, VASP relaxed twelve defect structures with PBEsol, and then, with r²SCAN, the best at each charge that the defect held. A relaxation stops, often at its first step in the second functional, once it is predicted to gain under 4 meV more in the first or 8 meV in the second, and that gain is counted. One that runs out of steps may have up to 50 meV left. The size correction (after Kumagai and Oba) uses a static permittivity of 10.1 to 12.6 by axis. Of three sites it is on the one that is lowest at a charge of −1, by 0.96 and 1.03 eV in PBEsol. Its other charges were started only there, and on another site its levels may differ. Of the nine sites that O has, only three were calculated.", "VASP then ran HSE06 on three of the defect's structures and on the perfect cell, with the atoms held. Those are the states that were stable in r²SCAN or might become so, and the hybrid hasn't tested any other charge. The valence-band top is the perfect cell's highest level, moved by r²SCAN's step from its k-point to the true top, and the gap of 6.3 eV is HSE06's by our DFT code.", "As the Fermi level rises through the gap, the defect's charge goes from +1 to 0, then −1. (+1/0) lies 0.93 eV above the valence-band top and 5.40 eV below the conduction-band bottom. (0/−1) lies 2.13 eV above the valence-band top and 4.21 eV below the conduction-band bottom.", "Counting from the valence-band top, the study from r²SCAN's energies, in the same gap, has (+1/0) at 1.14 eV; (0/−1) at 2.21 eV.", "At a charge of −1, it has 2 Si at 1.66 Å and 1 Ca at 2.38 Å, where O had 2 Si at 1.66 Å and 1 Ca at 2.53 Å. At a charge of 0, with one unpaired electron and 69% of the atoms' spin on one N, it has 2 Si at 1.71 Å and 1 Ca at 2.54 Å, where O had 2 Si at 1.66 Å and 1 Ca at 2.53 Å. At a charge of +1, with two unpaired electrons and 62% of the atoms' spin on one N, it has 2 Si at 1.74 Å, where O had 2 Si at 1.66 Å.", "At a charge of +1, HSE06 leaves a force of 0.9 eV/Å, net of any in the perfect cell, on an atom, so that state might gain up to some tenths of an eV by relaxing.", "HSE06 often makes so wide a gap too narrow, by a few tenths of an eV or, in the widest, by over 2 eV, so levels may lie further from one edge or both than is given, and one just inside the true gap may be missed."], "on_the_method": {"known_error": "Only two deep acceptors' levels were checked, which were 0.06 and 0.13 eV deeper than measured."}}, "run_times": {"this_property": ["Our DFT code, r²SCAN single point (60 atoms, 12 k-points): 11 s on 16 vCPUs (AMD EPYC).", "Our DFT code, HSE06 single point with band energies (60 atoms, 12 k-points, bands at 4 k-points): 5.7 min on 32 vCPUs (AMD EPYC).", "Our DFT code, r²SCAN single point with band energies (60 atoms, 36 k-points, bands at 4 k-points): 20 s on 16 vCPUs (AMD EPYC).", "Our DFT code, r²SCAN DFPT Γ-point phonons, permittivity and Born charges with their ground state (60 atoms, 12 k-points, further k-points of its own for the field's response): 5.7 min on 16 vCPUs (AMD EPYC).", "pydefect, finite-size charge corrections, 13 runs: 2 to 4 s each on 4 vCPUs, summing to 35 s.", "Its runs, timed or not, include those on the perfect crystal, and the semilocal search for the defect's structures."]}}